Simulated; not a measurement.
{"formula": "Mn2VO6", "space_group": "P4_2/mnm", "property": "Bader charges", "method": {"name": "r²SCAN+U (U = 1.7 eV on Mn and 1 eV on V), with Bader's analysis of the density", "program": "our DFT code", "known_error": "In our tests on over 100 crystals, our DFT code's and VASP's mean charges of an element differed by 0.01 e in the median, and by about 0.3 e at most, in perchlorates, where our DFT code's match a calculation with all the electrons."}, "notes": ["A Bader charge is not an oxidation state: in a salt it's usually smaller, and in an alloy it also counts how the atoms share the space.", "Our own script averages the atoms' charges, and gives any maximum of the density on a bond between two like atoms of a non-metal or metalloid to those atoms.", "The remaining notes are on the crystal's structure and ground state.", "In our tests on oxides, the gap in r²SCAN with a U missed measured ones by 0.5 eV on average, and was about as often too wide as too narrow.", "r²SCAN+U can choose the wrong magnetic order, or give one to a crystal that really has none."], "caution": "The crystal's structure or ground state is in some doubt; see the notes after the results.", "structure": {"cell": {"a": 4.432, "c": 8.703}, "sites": [["Mn", "4e", 0, 0, 0.3331], ["V", "2a", 0, 0, 0], ["O", "4f", 0.305, 0.305, 0], ["O", "8j", 0.3051, 0.3051, 0.3328]], "relaxed_in": "r²SCAN+U (U = 1.7 eV on Mn and 1 eV on V)", "starting_structure": "a calculated one from the Alexandria database"}, "values": {"mean_charges_e": {"Mn": 2.05, "V": 2.27, "O": -1.06}, "mean_basin_volumes_Å3": {"Mn": 6.7, "V": 6.6, "O": 10.9}}, "ground_state": {"method": "r²SCAN+U", "program": "our DFT code", "energy_above_hull_meV_per_atom": 16, "magnetic_order": "ferromagnetic"}, "notes_on_the_results": {"notes": ["The remaining notes are on the crystal's structure and ground state.", "The gap depends on the magnetic order: on the k-points of the final runs in r²SCAN+U, an order with opposed spins at +15.6 meV per Mn or V atom has a gap about 0.4 eV wider than the given order's."]}, "run_times": {"this_property": ["Our DFT code, r²SCAN+U single point with Bader charges (18 atoms, 288 k-points, spin-polarised): 23 s on 16 vCPUs (AMD EPYC)."]}}